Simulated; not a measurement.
{"title": "Selective deposition: MoCl₅ [molybdenum pentachloride] on a layer of the inhibitor BuSH [butanethiol] on Si(100)-(2×1), with one NH₂ and one H on each dimer, and every NH₂ on the same side of the row", "layer": {"each_molecule_binds_by": "BuSH + NH₂* → C₄H₉S* + NH₃", "molecules_in_the_full_cell": 4, "molecules_per_nm2": 3.4, "note": "The layer is taken as given here, whether or not it would form and last at a process's temperature."}, "notation": "A star marks what is bound to the surface, and an inhibitor's group is written as its formula in square brackets.", "series": [{"series": "Selective deposition: MoCl₅ [molybdenum pentachloride] on a layer of BuSH [butanethiol] on each surface", "what_changes": "the surface"}, {"series": "Selective deposition: each precursor on a layer of BuSH [butanethiol] on Si(100)-(2×1), with one NH₂ and one H on each dimer, and every NH₂ on the same side of the row", "what_changes": "the precursor"}, {"series": "Selective deposition: MoCl₅ [molybdenum pentachloride] on a layer of each inhibitor on Si(100)-(2×1), with one NH₂ and one H on each dimer, and every NH₂ on the same side of the row", "what_changes": "the inhibitor"}], "method": {"slab": "The slab was cut from the bulk crystal, with 7 atomic layers and an H-capped back. The lowest 2 layers and their H are held. The top's arrangement is the lowest in DFT of several that annealing with the learned potential PET-MAD-S proposed. Learned potentials proposed the layer's packing. For this record DFT relaxed all but the 32 held atoms of the slab's 132 (Si₅₆C₁₆H₅₆S₄), in a periodic cell of 10.87 by 10.87 Å at 90° (1.18 nm²) that is 30 Å high. Those atoms and that height are the full layer's.", "dft": "Plane-wave PAW DFT, with a cutoff of 510 eV (around which the plane waves fade out), a 2×2 mesh of k-points shifted from Γ by 0.5 and 0.5 of a step, Gaussian smearing of 0.01 eV and a dipole correction. Each gas is one molecule in a box, at the same cutoff. Structures were converged on r²SCAN+rVV10's own forces, to 0.05 eV/Å, or at worst 0.1, unless a doubt says otherwise, by our optimiser, in which a learned potential only chooses the next point. Each energy is then a single point with a search for lower electronic states, magnetic ones included. The values in HSE06-D3(BJ), optB88-vdW and rev-vdW-DF2 are such single points on r²SCAN+rVV10's structures, and not those methods' own minima or saddles.", "search": "The structures were proposed by the potential PET-MAD (PET-MAD-S 1.6, learned from r²SCAN without spin), with D3(BJ) added. For binding, the whole precursor was dropped on the layer from up to 32 starts, and the lowest were briefly annealed with the layer. A reaction's own start counts as bound too, unless the potential's way in to it has a hump that would hinder it. A lower start behind such a hump is noted, or listed as a reaction if it binds by over 1.8 eV. Each search's energies count from the lowest, in DFT, of a few forms of the layer alone, among them any lower one that it had itself made. These reactions were searched, unless a note says otherwise: the sort that is fastest on the clean face and up to two others, at the roomiest places that the layer leaves, and the likeliest of a few sorts of attack on the inhibitor. For each, the precursor was lowered into the layer from up to 32 starts, held with its bonds half made, and annealed. The lowest structures were climbed to saddles, or scanned along those bonds. Where the top was low, the precursor was also drawn back out by stages, to look for a higher point on its way in. DFT then converged the best path's top and its products, but didn't follow the path between them. A saddle has a negative curvature in DFT along the reacting bonds, and may have soft unstable motions besides. Where none was reached, the top is a structure that springs held, without the springs' energy, which can lie above or below the true saddle. Where the way in has a top too, the values are for the one whose free energy at 500 K is estimated to be higher, and each rate takes whichever is higher by its own method and temperature. A second learned potential also annealed some of the best structures, and its structure is used where DFT found that clearly lower. A lower pose or path, or another reaction altogether, may exist.", "warnings": "The optimiser's points go through the program's interface for dynamics, which can warn of a trajectory's energy whenever the search jumps to an unrelated structure. A real change of electronic state at a given structure shows against its single point, and is then listed as a doubt.", "states": "All of these are r²SCAN+rVV10's, unless a key names another method. An atom's number is its place in the cell, and a bonded neighbour is any atom within about 1.3 times the sum of the covalent radii, which at a saddle can be a mere contact. Energies count from the surface before the step, with any arriving gas far away. Bader's charges are left out where their basins were doubtful, and on a slab with covalent bonds between like atoms, where their signs can mislead. Löwdin's are on another scale, and are too positive by the electrons that their orbitals miss, as their mean shows. Atoms' moments are Hirshfeld's. A slab's gap and edges are those of the whole thin slab at its k-points, surface states and underside included, so they aren't the material's own. Those points omit Γ, so they can overstate even the slab's gap, and serve only to compare states. The dipole is the whole cell's, and is positive where its positive end is on top. The room above a site is the mean distance to the inhibitors' nearest heavy atom from points 1.5, 3 and 4.5 Å above it, each counted up to 6 Å. Positions are those of the precursor and the atoms that hold it, with the vacuum along +z.", "rates": "Rates are by transition-state theory, from each named method's energies on r²SCAN+rVV10's structures, with a value for each temperature. The spread is the range of the methods' logarithms. rev-vdW-DF2 and optB88-vdW are close kin, so their agreement shows little. Gases are ideal, with their translation, rigid rotation, symmetry number and spin. Calculated vibrations are r²SCAN+rVV10's harmonic ones, of the whole molecule and of the surface's light atoms that it engages. A small imaginary one counts as real, and any under 50 cm⁻¹ is raised to that. Vibrations from the clean face are r²SCAN+rVV10's harmonic ones for the same sort of state without the inhibitor, so they leave out any entropy that crowding takes. Estimated vibrations come from a rule of ours, which turns a gas's rigid motions into soft vibrations and is fitted to calculated ones, so their prefactors are only typical ones. On 919 calculated states, most of them outside that fit, it misses the free energy's thermal part by 12% on average (about 13-fold in a rate at 280 °C), and by far more with bulky ligands, so it's shifted to match a like calculated state where there is one. Every site is taken to cover 0.2 nm², to match the calculated one, to ignore its neighbours and to trap each molecule that strikes it while it's empty. Desorption follows from that by detailed balance. “At once” marks a constant over kT/h, about 10¹³ s⁻¹, where this theory fails and no spread is given. A reaction's rate is how fast an unreacted site is converted for good, if that were its only reaction. A product can fall back until its by-product leaves, or until a further step uses it up, which is assumed to take a second. Only the time that a site spends unreacted is counted, so a rate can exceed that step's. The rate includes the wait for a molecule, so it can't exceed the collisions, and methods that all reach that limit may still differ on the barrier. Tunnelling, other conformers and a weakly bound molecule's free gliding are left out, so the spread isn't the whole error. These are single steps on an ideal face, and not rates of growth."}, "known_errors": ["This method's transition states missed our check against measurements: r²SCAN+rVV10 put 18 of 19, mostly of small molecules on silicon and metals, lower against the gas than experiments do, and was off by 0.38 eV on average (76% of their mean size, or 3.7 decades in a rate at 250 °C), and rev-vdW-DF2 by 0.30 eV (59%). A second check judged r²SCAN+rVV10's mean errors by pass marks that we fixed beforehand. Its measurements are mostly of small molecules, and its desorptions mostly of weakly bound ones, near 200 K. The 55 free-energy barriers to desorption from metals were 22% off, mostly too high, which passes, but is no better than guessing one value for all (rev-vdW-DF2 was 30% off, mostly too low, and misses). Without Au and Ag r²SCAN+rVV10's error is 32%, which would miss. The 31 on bare oxides and graphite were 18% off, which passes (rev-vdW-DF2 was 29% off, and misses). The 20 prefactors of desorption were 1.5 decades off, mostly too high, which only just passes, but is no better than guessing one value for all. The 16 free-energy barriers to a first reaction on metals were 26% off, mostly too low, which misses (rev-vdW-DF2 was 26% off, mostly too low, and misses). The 14 free-energy barriers to a layer's decomposition on metals were 51% off, mostly too high, which misses, and is no better than guessing one value for all (rev-vdW-DF2 was 50% off, and misses). The worst was four times too high, in a perfect layer that left its fragments no free site, and 3 more layers gave no value. The 10 chances that a precursor reacts at a collision were 4.2 decades off, too high in 8, which misses, and is no better than guessing one value for all (rev-vdW-DF2 was 4.0 decades off, too high in 8, and misses). About half of those references are our estimates from the dose that saturates a face, whereas the calculation is for its best site. The 12 chances that H₂ or CH₄ reacts at a collision with a metal were 1.6 decades off, too high in 12, which passes (rev-vdW-DF2 was 1.0 decades off, too high in 10, and passes). The 43 full layers' densities were 27% off, which misses. On metals the outcome was right for 42 of 43 molecules that react on heating, and 18 of 27 that leave whole, which misses. Another 5 of its slowest cases hadn't ended. No rate was checked for a precursor of Mo, Ru or Hf, on a native oxide, or for any precursor on a layer.", "The layer is one packing in a small periodic cell, on an ideal slab, and a missing molecule repeats in every cell. A real layer has a range of gaps, and boundaries and dirt, and can spread aside to make room. A co-reactant can also change it, as by hydrolysing a silane's remaining ligands. So these numbers don't say whether a real film grows. No barrier in a layer has been checked against a measurement.", "Forty cases on layers were searched again, from another seed and with twice the effort. In r²SCAN+rVV10, 76 bound states moved by 0.06 eV on average (5% of the binding), and three were lower by 0.2 to 0.9 eV. 126 reactions' tops moved by 0.15 eV (13% of their mean distance from the gas's level): 12 were lower by 0.2 to 1.3 eV, and 14 higher by 0.2 to 1.0. So the fastest rate at 250 °C moved over a hundredfold on 17 of 75 faces. Both searches share their potentials and their rules for sites, and can miss the same path.", "Outside the rates, energies are electronic ones, extrapolated to no smearing, with no zero-point, thermal or entropy terms and no spin–orbit coupling. They hold for this slab and coverage, and the slab's size wasn't varied for this case.", "These are calculated steps on ideal slabs, and no forecast of whether or where a film grows, even where the methods agree. A rule that we built on such steps called 22 of 50 published cases of selective deposition rightly (44%), where always saying “no selectivity” gets 25."], "on_the_full_layer": {"the_layer_alone": {"room_above_the_roomiest_site_Å": 2.5, "loewdin_charges_e": {"mean of all atoms": 0.03}, "gap_eV": {"r²SCAN+rVV10": 1.46, "HSE06-D3(BJ)": 1.92}, "band_edges_from_the_vacuum_eV": {"r²SCAN+rVV10": {"highest_filled": -4.84, "lowest_empty": -3.38}, "HSE06-D3(BJ)": {"highest_filled": -5.16, "lowest_empty": -3.24}}, "dipole_e_Å": 0.15}, "binding": {"value": {"quantity": "adsorption energy of the whole precursor, which is negative where it binds", "eV": {"r²SCAN+rVV10": -0.66, "HSE06-D3(BJ)": -0.63, "optB88-vdW": -0.87, "rev-vdW-DF2": -0.63}, "agreement": "The slab's 4 methods with dispersion agree on the sign, and span 0.24 eV, or 36% of r²SCAN+rVV10's value."}, "held_by": "no bond or hydrogen bond, going by distances", "shortest_distances_Å": {"its Cl to an inhibitor's S": 3.5}, "height_of_its_Mo_above_the_undisturbed_layer's_highest_heavy_atom_Å": 1.6, "notes": ["HSE06-D3(BJ)'s values are less sure, since the program warned of the bound precursor (gap may close)."]}, "reactions": [{"sort": "a swap of its Cl for the hydrogen of the face's Si–H", "equation": "Si–H* + MoCl₅ → Si–Cl* + MoHCl₄"}, {"sort": "an attack at the S that anchors the inhibitor, with a ligand going to the face's Si", "equation": "[C₄H₉S]* + MoCl₅ → Cl* + [C₄H₉S]MoCl₄", "outcome": "DFT converged a saddle, which in the learned potential leads from the whole precursor to the products. On the way in between the inhibitors, the potential found no hump that lay above both its own top of the reaction and a level 1.1 eV under the gas.", "values": [{"quantity": "energy of the saddle, from the layer and the gas apart", "eV": {"r²SCAN+rVV10": 0.51, "HSE06-D3(BJ)": 0.41, "optB88-vdW": 0.21, "rev-vdW-DF2": 0.44}, "agreement": "The slab's 4 methods with dispersion agree on the sign, and span 0.30 eV, or 59% of r²SCAN+rVV10's value."}, {"quantity": "barrier, from the bound precursor to the saddle", "eV": {"r²SCAN+rVV10": 1.17, "HSE06-D3(BJ)": 1.04, "optB88-vdW": 1.08, "rev-vdW-DF2": 1.06}, "agreement": "The slab's 4 methods with dispersion span 0.13 eV, or 11% of r²SCAN+rVV10's value."}, {"quantity": "reaction energy with all the products on the surface, from the layer and the gas apart", "eV": {"r²SCAN+rVV10": -1.07, "HSE06-D3(BJ)": -1.15, "optB88-vdW": -1.3, "rev-vdW-DF2": -1.04}, "agreement": "The slab's 4 methods with dispersion agree on the sign, and span 0.26 eV, or 24% of r²SCAN+rVV10's value."}, {"quantity": "reaction energy with its last product in the gas, from the layer and the gas apart", "eV": {"r²SCAN+rVV10": -0.37, "HSE06-D3(BJ)": -0.33, "optB88-vdW": -0.24, "rev-vdW-DF2": -0.36}, "agreement": "The slab's 4 methods with dispersion agree on the sign, and span 0.13 eV, or 35% of r²SCAN+rVV10's value."}], "states": [{"state": "the reaction's top", "energy_eV": 0.51, "lengths_Å": {"Mo133–S123": 2.36, "Cl134–Si55": 2.52, "Mo133–Cl134": 2.48, "S123–Si55": 2.85}, "height_of_its_Mo_above_the_undisturbed_layer's_highest_heavy_atom_Å": -1.2, "bonded_neighbours_Å": {"Si55": "Si42 2.38, Si47 2.40, Si54 2.42, Cl134 2.52", "S123": "C122 1.83, Mo133 2.36", "Mo133": "Cl138 2.28, Cl136 2.30, Cl135 2.34, Cl137 2.34, Cl134 2.48, S123 2.36", "Cl134": "Mo133 2.48, Si55 2.52"}, "loewdin_charges_e": {"Si55": 0.29, "S123": 0.01, "Mo133": 1.08, "Cl134": -0.22, "mean of all atoms": 0.03}, "moments_muB": {"cell": 1.0, "Mo133": 0.9}, "gap_eV": {"r²SCAN+rVV10": 0.24, "HSE06-D3(BJ)": 0.74}, "dipole_e_Å": -0.47}, {"state": "the products on the surface", "energy_eV": -1.07, "lengths_Å": {"Mo133–S123": 2.24, "Cl134–Si55": 2.07, "Mo133–Cl134": 4.66, "S123–Si55": 5.63}, "height_of_its_Mo_above_the_undisturbed_layer's_highest_heavy_atom_Å": 1.1, "bonded_neighbours_Å": {"Si55": "Cl134 2.07, Si47 2.33, Si42 2.35, Si54 2.39", "S123": "C122 1.83, Mo133 2.24", "Mo133": "S123 2.24, Cl136 2.26, Cl137 2.27, Cl138 2.33, Cl135 2.33", "Cl134": "Si55 2.07"}, "loewdin_charges_e": {"Si55": 0.37, "S123": 0.1, "Mo133": 1.07, "Cl134": -0.21, "mean of all atoms": 0.03}, "moments_muB": {"cell": 1.0, "Mo133": 0.89}, "gap_eV": {"r²SCAN+rVV10": 0.02, "HSE06-D3(BJ)": 0.25}, "dipole_e_Å": -0.38}, {"state": "the surface without what leaves", "energy_eV": -0.37, "lengths_Å": {"Cl134–Si55": 2.09}, "bonded_neighbours_Å": {"Si55": "Cl134 2.09, Si47 2.34, Si42 2.35, Si54 2.41", "Cl134": "Si55 2.09"}, "loewdin_charges_e": {"Si55": 0.37, "Cl134": -0.24, "mean of all atoms": 0.04}, "gap_eV": {"r²SCAN+rVV10": 1.45, "HSE06-D3(BJ)": 1.91}, "dipole_e_Å": 0.09}]}], "not_searched": ["The layer leaves no site for exchange of its Cl with the face's N–H.", "The clean face's reaction MoCl₅ → MoCl₅*, with new covalent bonds wasn't searched here."], "rates": {"celsius": [250, 400, 550], "gas_pressure_Pa": 10, "log10_collisions_with_a_site_per_second": [4.1, 4.1, 4.0], "the_whole_molecule": {"vibrations": "estimated", "entropy_of_adsorption_J_per_mol_K_at_400_C_and_1_bar": -166, "desorption": {"log10_prefactor_per_second_at_400_C": 16.5, "arrhenius_activation_energy_eV_at_400_C": {"r²SCAN+rVV10": 0.52, "rev-vdW-DF2": 0.48, "optB88-vdW": 0.72, "HSE06-D3(BJ)": 0.49}, "log10_rate_constant_per_second": {"r²SCAN+rVV10": [11.5, 12.7, "at once"], "rev-vdW-DF2": [11.9, 13.0, "at once"], "optB88-vdW": [9.6, 11.2, 12.1], "HSE06-D3(BJ)": [11.8, 12.9, "at once"], "spread": [2.3, 1.8, null]}}, "log10_share_of_sites_taken_if_it_did_not_react": {"r²SCAN+rVV10": [-7.4, -8.6, -9.3], "rev-vdW-DF2": [-7.7, -8.9, -9.5], "optB88-vdW": [-5.4, -7.1, -8.1], "HSE06-D3(BJ)": [-7.7, -8.8, -9.5], "spread": [2.3, 1.8, 1.4]}}, "reactions": [{"equation": "Si–H* + MoCl₅ → Si–Cl* + MoHCl₄"}, {"equation": "[C₄H₉S]* + MoCl₅ → Cl* + [C₄H₉S]MoCl₄, where the inhibitor's group is in square brackets", "vibrations": "estimated", "over_its_transition_state_from_the_bound_molecule": {"log10_prefactor_per_second_at_400_C": 10.6, "log10_rate_constant_per_second": {"r²SCAN+rVV10": [-0.3, 2.2, 3.7], "rev-vdW-DF2": [0.8, 3.0, 4.3], "optB88-vdW": [0.6, 2.9, 4.3], "HSE06-D3(BJ)": [1.0, 3.1, 4.5], "spread": [1.3, 0.9, 0.8]}}, "log10_rate_per_site_per_second_if_it_were_the_only_reaction": {"r²SCAN+rVV10": [-7.6, -6.4, -5.6], "rev-vdW-DF2": [-7.0, -5.9, -5.2], "optB88-vdW": [-4.8, -4.2, -3.8], "HSE06-D3(BJ)": [-6.7, -5.7, -5.0], "spread": [2.8, 2.2, 1.8]}}]}}, "on_the_layer_with_one_molecule_missing": {"the_layer_alone": {"room_above_the_roomiest_site_Å": 3.6, "loewdin_charges_e": {"mean of all atoms": 0.04}, "gap_eV": {"r²SCAN+rVV10": 1.53, "HSE06-D3(BJ)": 1.98}, "band_edges_from_the_vacuum_eV": {"r²SCAN+rVV10": {"highest_filled": -4.8, "lowest_empty": -3.27}, "HSE06-D3(BJ)": {"highest_filled": -5.11, "lowest_empty": -3.13}}, "dipole_e_Å": 0.24}, "binding": {"value": {"quantity": "adsorption energy of the whole precursor, which is negative where it binds", "eV": {"r²SCAN+rVV10": -1.16, "HSE06-D3(BJ)": -1.26, "optB88-vdW": -1.39, "rev-vdW-DF2": -1.12}, "agreement": "The slab's 4 methods with dispersion agree on the sign, and span 0.27 eV, or 23% of r²SCAN+rVV10's value."}, "held_by": "bonding of its Mo to an inhibitor's S", "shortest_distances_Å": {"its Mo to an inhibitor's S": 2.64}, "height_of_its_Mo_above_the_undisturbed_layer's_highest_heavy_atom_Å": -1.0}, "reactions": [{"sort": "exchange of its Cl with the face's N–H", "equation": "N–H* + MoCl₅ → N–MoCl₄* + HCl"}, {"sort": "a swap of its Cl for the hydrogen of the face's Si–H", "equation": "Si–H* + MoCl₅ → Si–Cl* + MoHCl₄", "outcome": "DFT converged a saddle, which in the learned potential leads from the whole precursor to the products. On the way in between the inhibitors, the potential found no hump that lay above both its own top of the reaction and a level 1.1 eV under the gas.", "doubts": ["Some of these results are doubtful; see the notes after them."], "values": [{"quantity": "energy of the saddle, from the layer and the gas apart", "eV": {"r²SCAN+rVV10": -0.23, "HSE06-D3(BJ)": -0.42, "optB88-vdW": -0.41, "rev-vdW-DF2": -0.18}, "agreement": "The slab's 4 methods with dispersion agree on the sign, and span 0.24 eV, or 104% of r²SCAN+rVV10's value."}, {"quantity": "barrier, from the bound precursor to the saddle", "eV": {"r²SCAN+rVV10": 0.93, "HSE06-D3(BJ)": 0.84, "optB88-vdW": 0.98, "rev-vdW-DF2": 0.94}, "agreement": "The slab's 4 methods with dispersion span 0.14 eV, or 15% of r²SCAN+rVV10's value."}, {"quantity": "that top less the same reaction's on the clean face, each from its own reactants apart, in its own cell and at its own best site, which needn't be the same one", "eV": {"r²SCAN+rVV10": 0.38, "HSE06-D3(BJ)": 0.28, "optB88-vdW": 0.3, "rev-vdW-DF2": 0.36}, "agreement": "The slab's 4 methods with dispersion agree on the sign, and span 0.10 eV, or 26% of r²SCAN+rVV10's value."}, {"quantity": "reaction energy with all the products on the surface, from the layer and the gas apart", "eV": {"r²SCAN+rVV10": -0.88, "HSE06-D3(BJ)": -1.22, "optB88-vdW": -1.05, "rev-vdW-DF2": -0.8}, "agreement": "The slab's 4 methods with dispersion agree on the sign, and span 0.42 eV, or 48% of r²SCAN+rVV10's value."}, {"quantity": "reaction energy with its last product in the gas, from the layer and the gas apart", "eV": {"r²SCAN+rVV10": -0.14, "HSE06-D3(BJ)": -0.35, "optB88-vdW": -0.13, "rev-vdW-DF2": -0.14}, "agreement": "The slab's 4 methods with dispersion agree on the sign, and span 0.22 eV, or 157% of r²SCAN+rVV10's value."}], "notes": ["HSE06-D3(BJ)'s values are less sure, since the program warned of the reaction's top (excitonic instability)."], "states": [{"state": "the reaction's top", "energy_eV": -0.23, "lengths_Å": {"Si51–Cl123": 2.44, "Mo122–H73": 1.91, "Si51–H73": 1.63, "Mo122–Cl123": 2.53}, "height_of_its_Mo_above_the_undisturbed_layer's_highest_heavy_atom_Å": -2.0, "bonded_neighbours_Å": {"Si51": "H73 1.63, Si43 2.36, Si46 2.39, Si56 2.45, Cl123 2.44", "H73": "Si51 1.63, Mo122 1.91", "Mo122": "H73 1.91, Cl127 2.27, Cl125 2.28, Cl126 2.31, Cl124 2.37, Cl123 2.53", "Cl123": "Si51 2.44, Mo122 2.53"}, "loewdin_charges_e": {"Si51": 0.3, "H73": -0.16, "Mo122": 1.08, "Cl123": -0.3, "mean of all atoms": 0.04}, "moments_muB": {"cell": 2.0, "Mo122": 1.46, "Cl126": 0.13}, "gap_eV": {"r²SCAN+rVV10": 0.0, "HSE06-D3(BJ)": 0.0}, "dipole_e_Å": -0.37}, {"state": "the products on the surface", "energy_eV": -0.88, "lengths_Å": {"Si51–Cl123": 2.14, "Mo122–H73": 1.67, "Si51–H73": 3.7, "Mo122–Cl123": 2.95}, "height_of_its_Mo_above_the_undisturbed_layer's_highest_heavy_atom_Å": -0.6, "bonded_neighbours_Å": {"Si51": "Cl123 2.14, Si46 2.34, Si43 2.35, Si56 2.43", "H73": "Mo122 1.67", "Mo122": "H73 1.67, Cl126 2.24, Cl127 2.24, Cl125 2.28, Cl124 2.29, Cl123 2.95", "Cl123": "Si51 2.14, Mo122 2.95"}, "loewdin_charges_e": {"Si51": 0.29, "H73": -0.06, "Mo122": 1.07, "Cl123": -0.21, "mean of all atoms": 0.04}, "moments_muB": {"cell": 1.0, "Mo122": 0.81}, "gap_eV": {"r²SCAN+rVV10": 0.38, "HSE06-D3(BJ)": 1.04}, "dipole_e_Å": -0.13}, {"state": "the surface without what leaves", "energy_eV": -0.14, "lengths_Å": {"Si51–Cl123": 2.09}, "bonded_neighbours_Å": {"Si51": "Cl123 2.09, Si46 2.35, Si43 2.35, Si56 2.43", "Cl123": "Si51 2.09"}, "loewdin_charges_e": {"Si51": 0.32, "Cl123": -0.25, "mean of all atoms": 0.04}, "gap_eV": {"r²SCAN+rVV10": 1.5, "HSE06-D3(BJ)": 1.95}, "dipole_e_Å": 0.25}], "positions_Å": {"the reaction's top": "Si43 4.01 1.41 13.76; Si46 1.27 -1.24 13.76; Si51 2.23 0.53 15.03; Si56 0.51 2.28 15.00; H73 2.49 1.15 16.51; Mo122 2.66 0.17 18.14; Cl123 3.33 -1.31 16.19; Cl124 0.41 -0.20 17.49; Cl125 4.77 1.05 18.09; Cl126 1.95 1.87 19.53; Cl127 2.73 -1.58 19.60"}, "notes_on_the_results": {"doubts": ["r²SCAN+rVV10 gives the reaction's top a moment that doesn't fit its count of electrons, so part of an electron has probably moved between the precursor and the face."]}}, {"sort": "an attack at the S that anchors the inhibitor, with a ligand going to the face's Si", "equation": "[C₄H₉S]* + MoCl₅ → Cl* + [C₄H₉S]MoCl₄", "outcome": "DFT converged a saddle, which in the learned potential leads from the whole precursor to the products. On the way in between the inhibitors, the potential found no hump that lay above both its own top of the reaction and a level 1.1 eV under the gas.", "doubts": ["Some of these results are doubtful; see the notes after them."], "values": [{"quantity": "energy of the saddle, from the layer and the gas apart", "eV": {"r²SCAN+rVV10": -0.09, "HSE06-D3(BJ)": -0.24, "optB88-vdW": -0.41, "rev-vdW-DF2": -0.17}, "agreement": "The slab's 4 methods with dispersion agree on the sign, and span 0.32 eV, about a value near zero."}, {"quantity": "barrier, from the bound precursor to the saddle", "eV": {"r²SCAN+rVV10": 1.07, "HSE06-D3(BJ)": 1.02, "optB88-vdW": 0.98, "rev-vdW-DF2": 0.95}, "agreement": "The slab's 4 methods with dispersion span 0.12 eV, or 11% of r²SCAN+rVV10's value."}, {"quantity": "reaction energy with all the products on the surface, from the layer and the gas apart", "eV": {"r²SCAN+rVV10": -1.31, "HSE06-D3(BJ)": -1.37, "optB88-vdW": -1.55, "rev-vdW-DF2": -1.29}, "agreement": "The slab's 4 methods with dispersion agree on the sign, and span 0.26 eV, or 20% of r²SCAN+rVV10's value."}, {"quantity": "reaction energy with its last product in the gas, from the layer and the gas apart", "eV": {"r²SCAN+rVV10": -0.35, "HSE06-D3(BJ)": -0.32, "optB88-vdW": -0.24, "rev-vdW-DF2": -0.35}, "agreement": "The slab's 4 methods with dispersion agree on the sign, and span 0.11 eV, or 31% of r²SCAN+rVV10's value."}], "notes": ["HSE06-D3(BJ)'s values are less sure, since the program warned of the products on the surface (gap may close)."], "states": [{"state": "the reaction's top", "energy_eV": -0.09, "lengths_Å": {"Mo122–S112": 2.35, "Cl123–Si55": 2.53, "Mo122–Cl123": 2.47, "S112–Si55": 2.87}, "height_of_its_Mo_above_the_undisturbed_layer's_highest_heavy_atom_Å": -1.3, "bonded_neighbours_Å": {"Si55": "Si42 2.37, Si47 2.39, Si54 2.41, Cl123 2.53", "S112": "C111 1.82, Mo122 2.35", "Mo122": "Cl127 2.29, Cl125 2.29, Cl126 2.35, Cl124 2.37, Cl123 2.47, S112 2.35", "Cl123": "Mo122 2.47, Si55 2.53"}, "loewdin_charges_e": {"Si55": 0.29, "S112": 0.01, "Mo122": 1.08, "Cl123": -0.21, "mean of all atoms": 0.04}, "moments_muB": {"cell": 1.0, "Mo122": 0.91}, "gap_eV": {"r²SCAN+rVV10": 0.08, "HSE06-D3(BJ)": 0.55}, "dipole_e_Å": -0.48}, {"state": "the products on the surface", "energy_eV": -1.31, "lengths_Å": {"Mo122–S112": 2.24, "Cl123–Si55": 2.09, "Mo122–Cl123": 4.24, "S112–Si55": 5.31}, "height_of_its_Mo_above_the_undisturbed_layer's_highest_heavy_atom_Å": 0.1, "bonded_neighbours_Å": {"Si55": "Cl123 2.09, Si47 2.35, Si42 2.35, Si54 2.41", "S112": "C111 1.83, Mo122 2.24", "Mo122": "S112 2.24, Cl126 2.26, Cl127 2.26, Cl125 2.32, Cl124 2.36", "Cl123": "Si55 2.09"}, "loewdin_charges_e": {"Si55": 0.37, "S112": 0.07, "Mo122": 1.06, "Cl123": -0.24, "mean of all atoms": 0.04}, "moments_muB": {"cell": 1.0, "Mo122": 1.01, "Cl125": 0.11}, "gap_eV": {"r²SCAN+rVV10": 0.01, "HSE06-D3(BJ)": 0.02}, "dipole_e_Å": -0.28}, {"state": "the surface without what leaves", "energy_eV": -0.35, "lengths_Å": {"Cl123–Si55": 2.1}, "bonded_neighbours_Å": {"Si55": "Cl123 2.10, Si47 2.34, Si42 2.35, Si54 2.40", "Cl123": "Si55 2.10"}, "loewdin_charges_e": {"Si55": 0.36, "Cl123": -0.26, "mean of all atoms": 0.04}, "gap_eV": {"r²SCAN+rVV10": 1.55, "HSE06-D3(BJ)": 2.0}, "dipole_e_Å": 0.12}], "notes_on_the_results": {"doubts": ["Its saddle is so flat that the precursor's and the reacting atoms' vibrations show no unstable mode, so it may be only a shoulder."]}}], "not_searched": ["The clean face's reaction MoCl₅ → MoCl₅*, with new covalent bonds wasn't searched here."], "rates": {"celsius": [250, 400, 550], "gas_pressure_Pa": 10, "log10_collisions_with_a_site_per_second": [4.1, 4.1, 4.0], "the_whole_molecule": {"vibrations": "estimated", "entropy_of_adsorption_J_per_mol_K_at_400_C_and_1_bar": -188, "desorption": {"log10_prefactor_per_second_at_400_C": 17.7, "arrhenius_activation_energy_eV_at_400_C": {"r²SCAN+rVV10": 1.05, "rev-vdW-DF2": 1.0, "optB88-vdW": 1.27, "HSE06-D3(BJ)": 1.14}, "log10_rate_constant_per_second": {"r²SCAN+rVV10": [7.6, 9.9, 11.3], "rev-vdW-DF2": [8.0, 10.2, 11.5], "optB88-vdW": [5.4, 8.1, 9.9], "HSE06-D3(BJ)": [6.7, 9.1, 10.7], "spread": [2.6, 2.1, 1.6]}}, "log10_share_of_sites_taken_if_it_did_not_react": {"r²SCAN+rVV10": [-3.4, -5.8, -7.2], "rev-vdW-DF2": [-3.9, -6.1, -7.5], "optB88-vdW": [-1.3, -4.1, -5.8], "HSE06-D3(BJ)": [-2.5, -5.1, -6.6], "spread": [2.6, 2.0, 1.7]}}, "reactions": [{"equation": "N–H* + MoCl₅ → N–MoCl₄* + HCl"}, {"equation": "Si–H* + MoCl₅ → Si–Cl* + MoHCl₄", "vibrations": "calculated and estimated", "over_its_transition_state_from_the_bound_molecule": {"log10_prefactor_per_second_at_400_C": 13.4, "arrhenius_activation_energy_eV_at_400_C": {"r²SCAN+rVV10": 0.94, "rev-vdW-DF2": 0.95, "optB88-vdW": 0.99, "HSE06-D3(BJ)": 0.84}, "log10_rate_constant_per_second": {"r²SCAN+rVV10": [4.4, 6.4, 7.7], "rev-vdW-DF2": [4.3, 6.3, 7.6], "optB88-vdW": [3.9, 6.0, 7.3], "HSE06-D3(BJ)": [5.3, 7.1, 8.2], "spread": [1.4, 1.1, 0.9]}}, "log10_reverse_rate_constant_per_second": {"r²SCAN+rVV10": [7.4, 9.1, 10.1], "rev-vdW-DF2": [7.8, 9.3, 10.3], "optB88-vdW": [7.5, 9.1, 10.2], "HSE06-D3(BJ)": [6.0, 8.0, 9.2], "spread": [1.8, 1.3, 1.1]}, "desorption_of_its_by_product": {"log10_rate_constant_per_second": {"r²SCAN+rVV10": [13.0, "at once", "at once"], "rev-vdW-DF2": ["at once", "at once", "at once"], "optB88-vdW": [11.3, 13.1, "at once"], "HSE06-D3(BJ)": [11.8, "at once", "at once"]}}, "log10_chance_that_a_colliding_molecule_reacts_before_it_leaves": {"r²SCAN+rVV10": [-3.2, -3.5, -3.6], "rev-vdW-DF2": [-3.7, -3.9, -3.9], "optB88-vdW": [-1.5, -2.2, -2.5], "HSE06-D3(BJ)": [-1.4, -2.1, -2.4], "spread": [2.3, 1.8, 1.5]}, "log10_rate_per_site_per_second_if_it_were_the_only_reaction": {"r²SCAN+rVV10": [0.9, 0.6, 0.4], "rev-vdW-DF2": [0.4, 0.2, 0.1], "optB88-vdW": [2.6, 1.9, 1.5], "HSE06-D3(BJ)": [2.7, 2.0, 1.6], "spread": [2.3, 1.8, 1.5]}}, {"equation": "[C₄H₉S]* + MoCl₅ → Cl* + [C₄H₉S]MoCl₄, where the inhibitor's group is in square brackets", "vibrations": "estimated", "over_its_transition_state_from_the_bound_molecule": {"log10_prefactor_per_second_at_400_C": 13.2, "log10_rate_constant_per_second": {"r²SCAN+rVV10": [2.3, 4.7, 6.3], "rev-vdW-DF2": [3.5, 5.7, 7.1], "optB88-vdW": [3.2, 5.4, 6.9], "HSE06-D3(BJ)": [2.8, 5.1, 6.6], "spread": [1.2, 1.0, 0.8]}}, "log10_rate_per_site_per_second_if_it_were_the_only_reaction": {"r²SCAN+rVV10": [-1.1, -1.0, -0.9], "rev-vdW-DF2": [-0.3, -0.4, -0.4], "optB88-vdW": [2.0, 1.4, 1.0], "HSE06-D3(BJ)": [0.3, 0.1, 0.0], "spread": [3.1, 2.4, 1.9]}}]}}, "run_times": ["annealing of the layer with the learned potential PET-MAD and D3(BJ), 2 runs (121 to 132 atoms): 238 to 327 s each on 16 vCPUs (Intel Xeon).", "search for the precursor's poses on the layer with the learned potential PET-MAD and D3(BJ), 2 runs (127 to 138 atoms): 514 to 739 s each on 16 vCPUs (AMD EPYC).", "search for the precursor's reaction in the layer with the learned potential PET-MAD and D3(BJ), 5 runs (127 to 138 atoms): 2,005 to 3,631 s each on 16 vCPUs (AMD EPYC, Intel Xeon).", "r²SCAN+rVV10 relaxation of a molecule in the DFT code, with the learned potential PET-MAD choosing the steps, 4 runs (2 to 6 atoms): 12 to 102 s each on 8 vCPUs (AMD EPYC).", "r²SCAN+rVV10 single point of a molecule in the DFT code, with a search for lower electronic states, 4 runs (2 to 6 atoms): 12 to 49 s each on 8 vCPUs (AMD EPYC).", "r²SCAN+rVV10 relaxation, with the learned potential PET-MAD choosing the steps, 25 runs (108 to 138 atoms): 30 to 2,011 s each on 16 vCPUs (AMD EPYC, Intel Xeon).", "anneals by molecular dynamics, and relaxations with a learned potential, and not DFT, 7 runs (127 to 138 atoms): 37 to 103 s each on one shared H100.", "r²SCAN+rVV10 single point, with a search for lower electronic states, 20 runs (108 to 138 atoms): 70 to 1,373 s each on 16 vCPUs (AMD EPYC, Intel Xeon).", "r²SCAN+rVV10 search for a saddle in the DFT code, with the learned potential PET-MAD choosing the steps, 5 runs (127 to 138 atoms): 658 to 1,041 s each on 16 vCPUs (AMD EPYC, Intel Xeon).", "r²SCAN+rVV10 relaxation of a molecule in the DFT code, with the learned potential PET-MAD choosing the steps, 2 runs (19 atoms): 93 to 101 s each on 16 vCPUs (AMD EPYC).", "r²SCAN+rVV10 single point of a molecule in the DFT code, with a search for lower electronic states, 2 runs (19 atoms): 53 to 85 s each on 16 vCPUs (AMD EPYC).", "rev-vdW-DF2 single point, with a search for lower electronic states, 3 runs (121 to 132 atoms): 47 to 126 s each on 16 vCPUs (AMD EPYC, Intel Xeon).", "optB88-vdW single point, with a search for lower electronic states, 3 runs (121 to 132 atoms): 54 to 187 s each on 16 vCPUs (AMD EPYC, Intel Xeon).", "HSE06-D3(BJ) single point, with a search for lower electronic states, 3 runs (121 to 132 atoms): 337 to 995 s each on 16 vCPUs (AMD EPYC, Intel Xeon).", "rev-vdW-DF2 single point of a molecule in the DFT code, with a search for lower electronic states, 4 runs (2 to 6 atoms): 10 to 99 s each on 8 vCPUs (AMD EPYC, Intel Xeon).", "optB88-vdW single point of a molecule in the DFT code, with a search for lower electronic states, 4 runs (2 to 6 atoms): 10 to 100 s each on 8 vCPUs (AMD EPYC, Intel Xeon).", "HSE06-D3(BJ) single point of a molecule in the DFT code, with a search for lower electronic states (6 atoms): 12 s on one H200.", "HSE06-D3(BJ) single point of a molecule in the DFT code, with a search for lower electronic states, 4 runs (6 to 19 atoms): 15 to 130 s each on 16 vCPUs (AMD EPYC, Intel Xeon).", "rev-vdW-DF2 single point of a molecule in the DFT code, with a search for lower electronic states, 2 runs (19 atoms): 46 to 58 s each on 16 vCPUs (AMD EPYC).", "optB88-vdW single point of a molecule in the DFT code, with a search for lower electronic states, 2 runs (19 atoms): 61 to 95 s each on 16 vCPUs (AMD EPYC, Intel Xeon).", "rev-vdW-DF2 single points on 7 structures in the DFT code, with a search for lower electronic states (138 atoms): 739 s on 16 vCPUs (AMD EPYC).", "optB88-vdW single points on 7 structures in the DFT code, with a search for lower electronic states (138 atoms): 3,303 s on 16 vCPUs (Intel Xeon).", "HSE06-D3(BJ) single points on 7 structures in the DFT code, with a search for lower electronic states (138 atoms): 6,455 s on 16 vCPUs (AMD EPYC).", "r²SCAN+rVV10 held relaxation, with the learned potential PET-MAD choosing the steps (127 atoms): 177 s on 16 vCPUs (AMD EPYC).", "HSE06-D3(BJ) single point of a molecule in the DFT code, with a search for lower electronic states (2 atoms): 10 s on 8 vCPUs (AMD EPYC).", "rev-vdW-DF2 single points on 10 structures in the DFT code, with a search for lower electronic states (127 atoms): 3,474 s on 16 vCPUs (Intel Xeon).", "optB88-vdW single points on 10 structures in the DFT code, with a search for lower electronic states (127 atoms): 1,484 s on 16 vCPUs (Intel Xeon).", "HSE06-D3(BJ) single points on 10 structures in the DFT code, with a search for lower electronic states (127 atoms): 5,856 s on 16 vCPUs (AMD EPYC).", "r²SCAN+rVV10 force constants by finite differences in the DFT code, 4 runs (121 to 127 atoms): 140 to 5,923 s each on 16 vCPUs (AMD EPYC, Intel Xeon).", "r²SCAN+rVV10 force constants by finite differences in the DFT code (6 atoms): 429 s on 8 vCPUs (AMD EPYC).", "ωB97M-V single point, with a search for lower electronic states (132 atoms): 1,283 s on 16 vCPUs (AMD EPYC)."]}